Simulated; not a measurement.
{"formula": "Yb2ZnS4", "space_group": "Pnma", "property": "relaxed structure and formation energy", "method": {"name": "r²SCAN", "program": "our DFT code", "known_error": "On compounds other than oxides and halides in our tests, it missed measured formation enthalpies by 0.06 eV per atom and volumes by 1.6% on average. Its competing phases and elements may have used any of our builds. Put on one zero, their energies agreed within 0.13 meV per atom in nine of ten, but about one magnetic run in fifty ended in another state."}, "notes": ["A learned potential took the relaxation's first steps, and DFT finished it. No distortion of lower symmetry was looked for, except any that an order of spins or orbitals brings, so the crystal may be unstable against one.", "The values with spin–orbit coupling rest on a further run, with no atom moved and the spins started along c. All the others leave it out. In our tests on six compounds, our DFT code and VASP differed by 0.01 eV per atom on average in the coupling's effect on the formation energy.", "The hull is built from a list of measured and predicted phases of these elements, in the same method. Most of those were relaxed by a learned potential and then loosely by DFT, which in a few left the potential's cell as it was.", "A label such as Yb1 counts that element's sites, in the structure's order.", "The formation energy is relative to fcc Yb, hcp Zn and orthorhombic S₈.", "r²SCAN binds trivalent Yb too weakly, by about 0.6 eV for each Yb atom beyond its usual error, and divalent YbCl₂ by 0.4, in our tests against measurement. It also puts Yb's filled 4f levels too high, which narrows the gap of a compound of divalent Yb or closes it.", "r²SCAN can give a metal moments that are too large, or that the real one lacks, and can choose the wrong order."], "caution": "Some of these results are doubtful; see the notes after them.", "values": {"formation_energy_eV_per_atom": -1.708, "energy_above_hull_meV_per_atom": 63, "cohesive_energy_eV_per_atom": 4.18, "band_gap_eV": 0.0, "states_at_fermi_level_per_eV_per_atom": 0.3, "unenhanced_sommerfeld_coefficient_mJ_per_K2_per_mol_of_atoms": 0.7, "density_g_per_cm3": 5.51, "volume_Å3_per_atom": 23.22, "magnetic_order": "antiferromagnetic", "kind_of_order_is_decided_in_this_method": false, "net_moment_μB_per_formula_unit": 0.0, "formation_energy_with_spin_orbit_eV_per_atom": -1.736, "band_gap_with_spin_orbit_eV": 0.0, "states_at_fermi_level_with_spin_orbit_per_eV_per_atom": 0.4, "dimensions_of_bonding": 3, "is_polar": false, "nearest_neighbours_Å": {"Zn–S": 2.27, "Yb–S": 2.69}, "neighbours": {"Yb1": "6 S (2 at 2.69, 2 at 2.70 and 2 at 2.71 Å) [YbS₆ octahedron, angles 83 to 97°]", "Yb2": "6 S at 2.69 to 2.74 Å [YbS₆ octahedron, angles 82 to 97°]", "Zn": "4 S (1 at 2.27, 2 at 2.34 and 1 at 2.36 Å) [ZnS₄ tetrahedron, angles 102 to 117°]", "S1": "1 Zn at 2.36 Å and 3 Yb (1 at 2.69 and 2 at 2.70 Å)", "S2": "1 Zn at 2.27 Å and 3 Yb (2 at 2.69 and 1 at 2.72 Å)", "S3": "1 Zn at 2.34 Å and 3 Yb (1 at 2.71, 1 at 2.73 and 1 at 2.74 Å)"}, "shortest_distances_of_other_pairs_Å": {"Yb–Zn": 3.45, "Yb–Yb": 3.9}, "lowest_mixture_of_other_formulas": [{"formula": "Yb8S11", "space_group": "Cmcm", "share_of_atoms": 0.679, "formation_energy_eV_per_atom": -2.197, "structure_is_by_analogy": true}, {"formula": "ZnS", "space_group": "F-43m", "share_of_atoms": 0.286, "formation_energy_eV_per_atom": -0.982, "structure_is_from": "the Materials Project"}, {"formula": "S", "share_of_atoms": 0.036}], "energy_above_that_mixture_meV_per_atom": 63}, "measured": ["Measured: band gap 2.5 eV (olivine type)."], "structure": {"cell": {"a": 13.395, "b": 7.806, "c": 6.219}, "sites": [["Yb", "4a", 0, 0, 0], ["Yb", "4c", 0.2341, 0.25, 0.4947], ["Zn", "4c", 0.4064, 0.25, 0.91], ["S", "4c", 0.0685, 0.25, 0.7399], ["S", "4c", 0.4095, 0.25, 0.2756], ["S", "8d", 0.168, 0.5133, 0.2422]], "relaxed_in": "r²SCAN", "before_relaxation": {"source": "a calculated one from the Materials Project", "space_group": "Pnma", "cell": {"a": 13.774, "b": 8.066, "c": 6.298}, "sites": [["Yb", "4a", 0, 0, 0], ["Yb", "4c", 0.2326, 0.25, 0.4943], ["Zn", "4c", 0.4068, 0.25, 0.9034], ["S", "4c", 0.0661, 0.25, 0.7404], ["S", "4c", 0.4077, 0.25, 0.2652], ["S", "8d", 0.1675, 0.5189, 0.2497]]}}, "notes_on_the_results": {"notes": ["The states at the Fermi level are averaged over about 0.1 eV. Its bands overlap so little that this average may be what gives it most of them, so they and the Sommerfeld coefficient are only rough.", "Through its 6 S, Yb1 shares edges with 4 Yb and 2 Zn, and corners with 4 Yb (Yb–S–Yb 124 to 128°) and 2 Zn. Through its 6 S, Yb2 shares edges with 2 Yb and 1 Zn, and corners with 8 Yb (Yb–S–Yb 124 to 132°) and 4 Zn. Through its 4 S, Zn shares edges with 3 Yb, and corners with 6 Yb.", "Learned potentials relaxed some other structures of this formula and put them higher, and DFT didn't calculate them, so one may still be lower. The nearest is in space group Fd-3m, and is estimated to lie about 20 meV per atom higher.", "The relaxed crystal is itself among the listed phases, one from the Materials Project, and the Materials Project or the COD lists a sample in its space group.", "The magnetic order is undecided, since the lowest states are too close to rank with confidence.", "Any gap is under 0.05 eV, as the valence and conduction bands touch or nearly do.", "With spin–orbit coupling it has no gap, as the valence and conduction bands touch. Without it there is none, as they touch.", "With an open 4f shell on Yb, the crystal may really have a gap: in our tests r²SCAN left none in NaYbS₂, to which HSE06 gave 2.2 eV."]}, "run_times": {"relaxation_and_ground_state": ["The learned potential PET-MAD, first guess at the structure, which DFT may not use (28 atoms): 11 s on 4 vCPUs (AMD EPYC).", "Our DFT code, r²SCAN single point (28 atoms, 18 k-points, spin-polarised): 50 s on 4 vCPUs (AMD EPYC).", "Our DFT code, r²SCAN single point, 42 runs: from 14 s (28 atoms, 48 k-points, light settings) to 2.3 min (28 atoms, 144 k-points, spin-polarised) on 16 vCPUs, summing to 36 min.", "Our DFT code, r²SCAN relaxation, 3 runs (28 atoms, spin-polarised): from 1.7 min (60 k-points, 6 steps) to 4.9 min (144 k-points, 4 steps) on 16 vCPUs, summing to 8.9 min.", "Our DFT code, r²SCAN single point with band energies, 3 runs (28 atoms, 144 k-points, spin-polarised): from 81 s (bands at 10 k-points) to 3.0 min (bands at 124 k-points) on 16 vCPUs (AMD EPYC), summing to 6.1 min.", "Our DFT code, r²SCAN single point with density of states (28 atoms, 32 k-points, 256-point k-mesh for the density of states, spin-polarised): 79 s on 16 vCPUs (AMD EPYC).", "Our DFT code, r²SCAN+SOC single point with density of states (28 atoms, 32 k-points, 256-point k-mesh for the density of states): 2.6 min on 16 vCPUs (AMD EPYC).", "Our DFT code, r²SCAN+SOC single point with band energies (28 atoms, 32 k-points, bands at 12 k-points): 99 s on 16 vCPUs (AMD EPYC).", "Together these used 15 vCPU-hours."]}}